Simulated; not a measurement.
{"formula": "Nb2Si2O8(SO4)", "space_group": "Cc", "property": "infrared spectrum", "method": {"name": "r²SCAN, from the harmonic vibrations at Γ and the Born charges", "program": "dft", "known_error": "In our tests of r²SCAN on 200 measured infrared and Raman lines of 41 crystals, half of the frequencies were within 1.6% and nine in ten within 7%, soft ones worst, but no intensity was compared with a measurement."}, "notes": ["By symmetry, the optical modes are 49A′ + 50A″, seen in both Raman and infrared spectra.", "Only a few kinds of bond are examined in naming a mode's motion, so it may also stretch others.", "The lines are at their harmonic, transverse frequencies. Stability away from Γ wasn't calculated. Intensities are areas, averaged over directions and for a mole of the formula as it's written. A relative one has the largest as 100. Brackets give the direction of the field that is absorbed. Only the main shares of the kinetic energy are given.", "The remaining notes are on the crystal's structure and ground state.", "In a wide-gap oxide of Ti, V, Nb, Ta, Mo or W, the gap in r²SCAN is typically 0 to 15% below the measured edge of absorption, by our tests."], "caution": "Some of these results are doubtful; see the notes after them.", "structure": {"cell": {"a": 15.338, "b": 8.8, "c": 9.1, "beta": 125.23}, "sites": [["Nb", "4a", 0, 0.233, 0], ["Nb", "4a", 0.2248, 0.2521, 0.6648], ["Si", "4a", 0.1117, 0.0326, 0.8315], ["Si", "4a", 0.2487, 0.3897, 0.3346], ["S", "4a", 0.4676, 0.1054, 0.8338], ["O", "4a", 0.0338, 0.1399, 0.8559], ["O", "4a", 0.031, 0.0678, 0.1514], ["O", "4a", 0.0646, 0.3324, 0.4955], ["O", "4a", 0.1374, 0.3239, 0.1627], ["O", "4a", 0.1803, 0.0788, 0.5012], ["O", "4a", 0.1839, 0.1389, 0.7979], ["O", "4a", 0.2534, 0.3614, 0.5148], ["O", "4a", 0.2533, 0.4292, 0.8053], ["O", "4a", 0.3495, 0.3054, 0.3564], ["O", "4a", 0.3775, 0.18, 0.8263], ["O", "4a", 0.4591, 0.0585, 0.3513], ["O", "4a", 0.4604, 0.1354, 0.6701]], "relaxed_in": "r²SCAN", "starting_structure": "a calculated one from the Materials Project"}, "values": {"infrared_active_lines": 99, "strongest_line_cm-1": 886, "its_intensity_km_per_mol": 3147, "total_intensity_km_per_mol": 25390, "highest_polar_longitudinal_frequency_cm-1": 1268, "lines": [{"frequency_cm-1": 47, "symmetry": "A″ (∥ b)", "relative_intensity": 0, "raman_active": true, "kinetic_energy": "O 96%"}, {"frequency_cm-1": 48, "symmetry": "A′ (⊥ b)", "relative_intensity": 0, "raman_active": true, "kinetic_energy": "O 84%"}, {"frequency_cm-1": 58, "symmetry": "A″ (∥ b)", "relative_intensity": 0, "raman_active": true, "kinetic_energy": "O 87%"}, {"frequency_cm-1": 94, "symmetry": "A″ (∥ b)", "relative_intensity": 0, "raman_active": true, "kinetic_energy": "O 85%"}, {"frequency_cm-1": 107, "symmetry": "A′ (⊥ b)", "relative_intensity": 0, "raman_active": true, "kinetic_energy": "O 84%"}, {"frequency_cm-1": 121, "symmetry": "A′ (⊥ b)", "relative_intensity": 0, "raman_active": true, "kinetic_energy": "O 57%, Nb 41%"}, {"frequency_cm-1": 126, "symmetry": "A′ (⊥ b)", "relative_intensity": 0, "raman_active": true, "kinetic_energy": "O 85%"}, {"frequency_cm-1": 131, "symmetry": "A″ (∥ b)", "relative_intensity": 0, "raman_active": true, "kinetic_energy": "O 65%, Nb 15%"}, {"frequency_cm-1": 134, "symmetry": "A″ (∥ b)", "relative_intensity": 0, "raman_active": true, "kinetic_energy": "O 85%"}, {"frequency_cm-1": 135, "symmetry": "A′ (⊥ b)", "relative_intensity": 0, "raman_active": true, "kinetic_energy": "O 71%, S 18%", "motion": "shifts SO₄ groups"}, {"frequency_cm-1": 140, "symmetry": "A′ (⊥ b)", "relative_intensity": 0, "raman_active": true, "kinetic_energy": "O 45%, Nb 37%"}, {"frequency_cm-1": 141, "symmetry": "A″ (∥ b)", "relative_intensity": 0, "raman_active": true, "kinetic_energy": "Nb 50%, O 31%"}, {"frequency_cm-1": 152, "symmetry": "A′ (⊥ b)", "relative_intensity": 0, "raman_active": true, "kinetic_energy": "O 66%, Nb 20%"}, {"frequency_cm-1": 158, "symmetry": "A″ (∥ b)", "relative_intensity": 0, "raman_active": true, "kinetic_energy": "Nb 45%, O 43%"}, {"frequency_cm-1": 158, "symmetry": "A′ (⊥ b)", "relative_intensity": 0, "raman_active": true, "kinetic_energy": "O 60%, Nb 28%"}, {"frequency_cm-1": 167, "symmetry": "A″ (∥ b)", "relative_intensity": 0, "raman_active": true, "kinetic_energy": "O 48%, Nb 40%"}, {"frequency_cm-1": 168, "symmetry": "A′ (⊥ b)", "relative_intensity": 0, "raman_active": true, "kinetic_energy": "Nb 42%, O 39%, Si 18%"}, {"frequency_cm-1": 173, "symmetry": "A″ (∥ b)", "relative_intensity": 0, "raman_active": true, "kinetic_energy": "O 63%, Nb 24%"}, {"frequency_cm-1": 176, "symmetry": "A′ (⊥ b)", "relative_intensity": 0, "raman_active": true, "kinetic_energy": "O 75%, Si 18%", "motion": "shifts SiO₄ groups"}, {"frequency_cm-1": 186, "symmetry": "A″ (∥ b)", "relative_intensity": 0, "raman_active": true, "kinetic_energy": "O 74%"}, {"frequency_cm-1": 197, "symmetry": "A′ (⊥ b)", "relative_intensity": 3, "raman_active": true, "kinetic_energy": "O 71%, Nb 16%"}, {"frequency_cm-1": 207, "symmetry": "A″ (∥ b)", "relative_intensity": 0, "raman_active": true, "kinetic_energy": "O 63%, Nb 27%"}, {"frequency_cm-1": 210, "symmetry": "A′ (⊥ b)", "relative_intensity": 3, "raman_active": true, "kinetic_energy": "O 85%"}, {"frequency_cm-1": 214, "symmetry": "A″ (∥ b)", "relative_intensity": 0, "raman_active": true, "kinetic_energy": "O 75%"}, {"frequency_cm-1": 224, "symmetry": "A″ (∥ b)", "relative_intensity": 7, "raman_active": true, "kinetic_energy": "O 74%, Nb 16%"}, {"frequency_cm-1": 231, "symmetry": "A′ (⊥ b)", "relative_intensity": 2, "raman_active": true, "kinetic_energy": "O 86%"}, {"frequency_cm-1": 247, "symmetry": "A″ (∥ b)", "relative_intensity": 0, "raman_active": true, "kinetic_energy": "O 72%, Nb 23%"}, {"frequency_cm-1": 255, "symmetry": "A′ (⊥ b)", "relative_intensity": 19, "raman_active": true, "kinetic_energy": "O 72%, Nb 23%"}, {"frequency_cm-1": 259, "symmetry": "A″ (∥ b)", "relative_intensity": 0, "raman_active": true, "kinetic_energy": "O 76%, Nb 22%"}, {"frequency_cm-1": 268, "symmetry": "A″ (∥ b)", "relative_intensity": 0, "raman_active": true, "kinetic_energy": "O 83%"}, {"frequency_cm-1": 275, "symmetry": "A′ (⊥ b)", "relative_intensity": 3, "raman_active": true, "kinetic_energy": "O 74%, Nb 21%"}, {"frequency_cm-1": 280, "symmetry": "A″ (∥ b)", "relative_intensity": 7, "raman_active": true, "kinetic_energy": "O 70%, Nb 24%"}, {"frequency_cm-1": 285, "symmetry": "A′ (⊥ b)", "relative_intensity": 7, "raman_active": true, "kinetic_energy": "O 75%, Nb 24%"}, {"frequency_cm-1": 289, "symmetry": "A″ (∥ b)", "relative_intensity": 4, "raman_active": true, "kinetic_energy": "O 81%, Nb 16%"}, {"frequency_cm-1": 290, "symmetry": "A′ (⊥ b)", "relative_intensity": 1, "raman_active": true, "kinetic_energy": "O 69%, Nb 26%"}, {"frequency_cm-1": 293, "symmetry": "A″ (∥ b)", "relative_intensity": 0, "raman_active": true, "kinetic_energy": "O 64%, Nb 31%"}, {"frequency_cm-1": 294, "symmetry": "A′ (⊥ b)", "relative_intensity": 7, "raman_active": true, "kinetic_energy": "O 83%"}, {"frequency_cm-1": 309, "symmetry": "A′ (⊥ b)", "relative_intensity": 18, "raman_active": true, "kinetic_energy": "O 78%, Nb 18%"}, {"frequency_cm-1": 310, "symmetry": "A″ (∥ b)", "relative_intensity": 2, "raman_active": true, "kinetic_energy": "O 78%, Nb 16%"}, {"frequency_cm-1": 319, "symmetry": "A′ (⊥ b)", "relative_intensity": 5, "raman_active": true, "kinetic_energy": "O 91%", "motion": "bends SiO₄ groups"}, {"frequency_cm-1": 334, "symmetry": "A″ (∥ b)", "relative_intensity": 0, "raman_active": true, "kinetic_energy": "O 87%"}, {"frequency_cm-1": 342, "symmetry": "A′ (⊥ b)", "relative_intensity": 33, "raman_active": true, "kinetic_energy": "O 80%, Nb 17%"}, {"frequency_cm-1": 345, "symmetry": "A″ (∥ b)", "relative_intensity": 29, "raman_active": true, "kinetic_energy": "O 82%"}, {"frequency_cm-1": 353, "symmetry": "A″ (∥ b)", "relative_intensity": 6, "raman_active": true, "kinetic_energy": "O 85%"}, {"frequency_cm-1": 358, "symmetry": "A′ (⊥ b)", "relative_intensity": 14, "raman_active": true, "kinetic_energy": "O 85%"}, {"frequency_cm-1": 364, "symmetry": "A′ (⊥ b)", "relative_intensity": 4, "raman_active": true, "kinetic_energy": "O 90%", "motion": "bends SiO₄ groups"}, {"frequency_cm-1": 383, "symmetry": "A′ (⊥ b)", "relative_intensity": 2, "raman_active": true, "kinetic_energy": "O 89%", "motion": "bends SiO₄ groups"}, {"frequency_cm-1": 384, "symmetry": "A″ (∥ b)", "relative_intensity": 2, "raman_active": true, "kinetic_energy": "O 86%", "motion": "bends SiO₄ groups"}, {"frequency_cm-1": 394, "symmetry": "A″ (∥ b)", "relative_intensity": 4, "raman_active": true, "kinetic_energy": "O 89%"}, {"frequency_cm-1": 404, "symmetry": "A′ (⊥ b)", "relative_intensity": 1, "raman_active": true, "kinetic_energy": "O 97%", "motion": "bends SiO₄ groups"}, {"frequency_cm-1": 411, "symmetry": "A′ (⊥ b)", "relative_intensity": 0, "raman_active": true, "kinetic_energy": "O 86%", "motion": "bends SiO₄ groups"}, {"frequency_cm-1": 421, "symmetry": "A″ (∥ b)", "relative_intensity": 0, "raman_active": true, "kinetic_energy": "O 94%"}, {"frequency_cm-1": 430, "symmetry": "A″ (∥ b)", "relative_intensity": 0, "raman_active": true, "kinetic_energy": "O 86%", "motion": "bends SiO₄ groups"}, {"frequency_cm-1": 440, "symmetry": "A′ (⊥ b)", "relative_intensity": 0, "raman_active": true, "kinetic_energy": "O 99%", "motion": "bends SO₄ groups"}, {"frequency_cm-1": 444, "symmetry": "A″ (∥ b)", "relative_intensity": 0, "raman_active": true, "kinetic_energy": "O 91%", "motion": "bends SO₄ groups"}, {"frequency_cm-1": 448, "symmetry": "A′ (⊥ b)", "relative_intensity": 0, "raman_active": true, "kinetic_energy": "O 98%", "motion": "bends SO₄ groups"}, {"frequency_cm-1": 454, "symmetry": "A″ (∥ b)", "relative_intensity": 0, "raman_active": true, "kinetic_energy": "O 93%", "motion": "bends SO₄ groups"}, {"frequency_cm-1": 516, "symmetry": "A′ (⊥ b)", "relative_intensity": 0, "raman_active": true, "kinetic_energy": "Si 58%, O 40%", "motion": "bends SiO₄ groups"}, {"frequency_cm-1": 539, "symmetry": "A″ (∥ b)", "relative_intensity": 0, "raman_active": true, "kinetic_energy": "Si 59%, O 39%", "motion": "bends SiO₄ groups"}, {"frequency_cm-1": 542, "symmetry": "A″ (∥ b)", "relative_intensity": 1, "raman_active": true, "kinetic_energy": "Si 56%, O 42%", "motion": "bends SiO₄ groups"}, {"frequency_cm-1": 564, "symmetry": "A′ (⊥ b)", "relative_intensity": 3, "raman_active": true, "kinetic_energy": "Si 48%, O 32%, Nb 20%"}, {"frequency_cm-1": 573, "symmetry": "A″ (∥ b)", "relative_intensity": 0, "raman_active": true, "kinetic_energy": "O 43%, Si 32%, Nb 17%"}, {"frequency_cm-1": 574, "symmetry": "A′ (⊥ b)", "relative_intensity": 0, "raman_active": true, "kinetic_energy": "O 56%, S 24%, Si 16%", "motion": "bends SO₄ groups"}, {"frequency_cm-1": 580, "symmetry": "A″ (∥ b)", "relative_intensity": 0, "raman_active": true, "kinetic_energy": "O 45%, Si 39%"}, {"frequency_cm-1": 586, "symmetry": "A′ (⊥ b)", "relative_intensity": 2, "raman_active": true, "kinetic_energy": "Si 44%, O 40%", "motion": "bends SiO₄ groups"}, {"frequency_cm-1": 591, "symmetry": "A′ (⊥ b)", "relative_intensity": 8, "raman_active": true, "kinetic_energy": "O 49%, Si 41%", "motion": "bends SiO₄ groups"}, {"frequency_cm-1": 596, "symmetry": "A″ (∥ b)", "relative_intensity": 0, "raman_active": true, "kinetic_energy": "O 48%, Si 30%"}, {"frequency_cm-1": 603, "symmetry": "A″ (∥ b)", "relative_intensity": 0, "raman_active": true, "kinetic_energy": "O 64%, S 33%", "motion": "bends SO₄ groups"}, {"frequency_cm-1": 607, "symmetry": "A′ (⊥ b)", "relative_intensity": 0, "raman_active": true, "kinetic_energy": "O 46%, Si 32%, Nb 16%"}, {"frequency_cm-1": 613, "symmetry": "A′ (⊥ b)", "relative_intensity": 1, "raman_active": true, "kinetic_energy": "O 61%, S 20%", "motion": "bends SO₄ groups"}, {"frequency_cm-1": 617, "symmetry": "A″ (∥ b)", "relative_intensity": 0, "raman_active": true, "kinetic_energy": "O 45%, Si 43%", "motion": "bends SiO₄ groups"}, {"frequency_cm-1": 637, "symmetry": "A′ (⊥ b)", "relative_intensity": 1, "raman_active": true, "kinetic_energy": "O 52%, Si 30%", "motion": "bends SiO₄ groups"}, {"frequency_cm-1": 650, "symmetry": "A″ (∥ b)", "relative_intensity": 0, "raman_active": true, "kinetic_energy": "O 51%, Si 32%", "motion": "bends SiO₄ groups"}, {"frequency_cm-1": 659, "symmetry": "A′ (⊥ b)", "relative_intensity": 2, "raman_active": true, "kinetic_energy": "O 66%, S 23%", "motion": "bends SO₄ groups"}, {"frequency_cm-1": 669, "symmetry": "A″ (∥ b)", "relative_intensity": 0, "raman_active": true, "kinetic_energy": "O 70%, S 23%", "motion": "bends SO₄ groups"}, {"frequency_cm-1": 873, "symmetry": "A′ (⊥ b)", "relative_intensity": 71, "raman_active": true, "kinetic_energy": "O 78%, Si 21%", "motion": "stretches Si–O antisymmetrically"}, {"frequency_cm-1": 879, "symmetry": "A″ (∥ b)", "relative_intensity": 36, "raman_active": true, "kinetic_energy": "O 70%, Si 30%", "motion": "stretches Si–O antisymmetrically"}, {"frequency_cm-1": 886, "symmetry": "A′ (⊥ b)", "relative_intensity": 100, "raman_active": true, "kinetic_energy": "O 67%, Si 33%", "motion": "stretches Si–O antisymmetrically"}, {"frequency_cm-1": 890, "symmetry": "A′ (⊥ b)", "relative_intensity": 31, "raman_active": true, "kinetic_energy": "O 70%, Si 30%", "motion": "stretches Si–O antisymmetrically"}, {"frequency_cm-1": 894, "symmetry": "A″ (∥ b)", "relative_intensity": 26, "raman_active": true, "kinetic_energy": "O 70%, Si 30%", "motion": "stretches Si–O antisymmetrically"}, {"frequency_cm-1": 900, "symmetry": "A′ (⊥ b)", "relative_intensity": 58, "raman_active": true, "kinetic_energy": "O 70%, Si 30%", "motion": "stretches Si–O antisymmetrically"}, {"frequency_cm-1": 900, "symmetry": "A″ (∥ b)", "relative_intensity": 80, "raman_active": true, "kinetic_energy": "O 73%, Si 26%", "motion": "stretches Si–O antisymmetrically"}, {"frequency_cm-1": 912, "symmetry": "A″ (∥ b)", "relative_intensity": 5, "raman_active": true, "kinetic_energy": "O 74%, Si 26%", "motion": "stretches Si–O antisymmetrically"}, {"frequency_cm-1": 946, "symmetry": "A′ (⊥ b)", "relative_intensity": 11, "raman_active": true, "kinetic_energy": "O 69%, Si 31%", "motion": "stretches Si–O antisymmetrically"}, {"frequency_cm-1": 987, "symmetry": "A″ (∥ b)", "relative_intensity": 2, "raman_active": true, "kinetic_energy": "O 67%, S 23%", "motion": "stretches S–O antisymmetrically"}, {"frequency_cm-1": 995, "symmetry": "A′ (⊥ b)", "relative_intensity": 59, "raman_active": true, "kinetic_energy": "O 67%, S 27%", "motion": "stretches S–O antisymmetrically"}, {"frequency_cm-1": 1024, "symmetry": "A″ (∥ b)", "relative_intensity": 3, "raman_active": true, "kinetic_energy": "O 94%", "motion": "stretches Si–O symmetrically"}, {"frequency_cm-1": 1032, "symmetry": "A′ (⊥ b)", "relative_intensity": 3, "raman_active": true, "kinetic_energy": "O 95%", "motion": "stretches Si–O symmetrically"}, {"frequency_cm-1": 1036, "symmetry": "A″ (∥ b)", "relative_intensity": 0, "raman_active": true, "kinetic_energy": "O 96%", "motion": "stretches Si–O symmetrically"}, {"frequency_cm-1": 1051, "symmetry": "A″ (∥ b)", "relative_intensity": 36, "raman_active": true, "kinetic_energy": "O 72%, Si 15%", "motion": "stretches Si–O antisymmetrically"}, {"frequency_cm-1": 1056, "symmetry": "A′ (⊥ b)", "relative_intensity": 0, "raman_active": true, "kinetic_energy": "O 90%", "motion": "stretches Si–O"}, {"frequency_cm-1": 1078, "symmetry": "A′ (⊥ b)", "relative_intensity": 11, "raman_active": true, "kinetic_energy": "O 77%, S 16%", "motion": "stretches Si–O"}, {"frequency_cm-1": 1086, "symmetry": "A″ (∥ b)", "relative_intensity": 2, "raman_active": true, "kinetic_energy": "O 94%", "motion": "stretches S–O"}, {"frequency_cm-1": 1107, "symmetry": "A′ (⊥ b)", "relative_intensity": 6, "raman_active": true, "kinetic_energy": "O 95%", "motion": "stretches S–O"}, {"frequency_cm-1": 1143, "symmetry": "A″ (∥ b)", "relative_intensity": 10, "raman_active": true, "kinetic_energy": "O 68%, S 27%", "motion": "stretches S–O antisymmetrically"}, {"frequency_cm-1": 1164, "symmetry": "A′ (⊥ b)", "relative_intensity": 18, "raman_active": true, "kinetic_energy": "O 59%, S 39%", "motion": "stretches S–O antisymmetrically"}, {"frequency_cm-1": 1214, "symmetry": "A″ (∥ b)", "relative_intensity": 1, "raman_active": true, "kinetic_energy": "O 67%, S 22%", "motion": "stretches S–O antisymmetrically"}, {"frequency_cm-1": 1224, "symmetry": "A′ (⊥ b)", "relative_intensity": 21, "raman_active": true, "kinetic_energy": "O 65%, S 30%", "motion": "stretches S–O antisymmetrically"}, {"frequency_cm-1": 1253, "symmetry": "A″ (∥ b)", "relative_intensity": 5, "raman_active": true, "kinetic_energy": "O 62%, S 33%", "motion": "stretches S–O antisymmetrically"}]}, "ground_state": {"method": "r²SCAN", "program": "dft", "energy_above_hull_meV_per_atom": 0, "magnetic_order": "none"}, "notes_on_the_results": {"notes": ["The second strongest line, at 900 cm⁻¹, is 80% as strong as the strongest, so a small error could make them change places.", "The Born charges, as means over directions and each element's atoms, are 6.38 for Nb, 4.51 for Si, 4.56 for S and −2.20 for O. A line's dipole needn't follow from the mean Born charges, since their principal values run from 3.27 to 5.33 for Si, from 3.51 to 5.37 for S and from −5.10 to −0.81 for O."]}, "run_times": {"this_property": ["r²SCAN DFPT Γ-point phonons, permittivity and Born charges with their ground state (34 atoms, 3×3×3 k-mesh, further k-points of its own for the field's response): 2.9 min on 16 vCPUs (Intel Xeon)."]}}